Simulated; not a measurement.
{"formula": "Eu3Pd2Sn2", "space_group": "Pbcm", "property": "Mössbauer parameters", "of": {"nucleus": "119Sn"}, "method": {"name": "r²SCAN", "program": "dft", "known_error": "In our tests its isomer shifts missed 27 measured ones by 0.12 mm/s on average, and its splittings were typically a quarter off, and too large for tin(II)."}, "notes": ["The parameters are for atoms at rest. Velocities are for the γ ray of 23.87 keV. The splitting has the sign of eQVzz, for the excited level's tabulated quadrupole moment Q of −132 mb (Stone, IAEA, INDC(NDS)-0833, 2021). A site's number counts its element's sites in the structure's order.", "The hyperfine field rests on the calculated magnetic order, leaves out its orbital and dipolar parts, and isn't given as a value. At Sb in Pd₂MnSb it was 15% too large (Phys. Rev. C 13, OSTI 7362589).", "The isomer shift is against CaSnO₃ or SnO₂, from the density at the nucleus by a straight line that is fitted to the measured shifts of 27 sites. How well it ranks similar crystals hasn't been tested.", "Spin–orbit coupling is left out, which can move the gradients at and beside Eu and Sn. In our tests it moved some heavy elements' by next to nothing, and Bi's in Bi₂Se₃ by over half.", "The gradients are those of the magnetic state, whose order, uneven filling of the orbitals or slight distortion can give a site a gradient or an asymmetry that the structure's symmetry forbids.", "Where the asymmetry is near 1, the signs and Vzz's axis say little.", "The remaining notes are on the crystal's structure and ground state.", "r²SCAN puts Eu's filled 4f levels too high, which narrows the gap of a compound of divalent Eu or closes it, and its volume can be 5% too small.", "r²SCAN can choose the wrong magnetic order in a metal."], "caution": "The crystal's structure or ground state is in some doubt; see the notes after the results.", "values": {"sites": {"Sn1": {"isomer_shift_mm_per_s": 1.71, "quadrupole_splitting_mm_per_s": -0.36, "Vzz_1e21_V_per_m2": 4.28, "asymmetry": 0.21, "Vzz_axis": "along c", "contact_hyperfine_field_T": null}, "Sn2": {"isomer_shift_mm_per_s": 1.84, "quadrupole_splitting_mm_per_s": -0.37, "Vzz_1e21_V_per_m2": 3.91, "asymmetry": 0.94, "Vzz_axis": "along c", "contact_hyperfine_field_T": null}}, "mean_isomer_shift_mm_per_s": 1.78}, "structure": {"cell": {"a": 5.981, "b": 8.719, "c": 14.076}, "sites": [["Eu", "4d", 0.1494, 0.2472, 0.25], ["Eu", "8e", 0.3502, 0.6053, 0.0981], ["Pd", "8e", 0.1169, 0.5353, 0.5887], ["Sn", "4c", 0.1533, 0.25, 0], ["Sn", "4d", 0.3471, 0.8979, 0.25]], "relaxed_in": "r²SCAN", "starting_structure": "a calculated one from the Materials Project"}, "ground_state": {"method": "r²SCAN", "program": "dft", "energy_above_hull_meV_per_atom": 0, "magnetic_order": "antiferromagnetic", "kind_of_order_is_decided_in_this_method": false}, "notes_on_the_results": {"notes": ["At Sn1 the calculation gives a contact hyperfine field of size 6.9 T.", "At Sn2 the calculation gives a contact hyperfine field of size 4.3 T.", "By Löwdin's projections, Sn1's valence shell holds 1.30 s and 2.99 p electrons, of which the p orbital along the axis of Vzz holds 0.96 electrons, and the two across it 1.01 each on average; Sn2's valence shell holds 1.28 s and 3.07 p electrons, of which the p orbital along the axis of Vzz holds 0.99 electrons, and the two across it 1.04 each on average. These counts move charge from anions to cations, so they compare only between sites with like neighbours, and to about 0.03 electron. In our tests an imbalance of under 0.2 electron followed the gradient poorly. In a few test crystals an s electron was worth about +3.6 mm/s of shift, and a p electron −0.4.", "The remaining notes are on the crystal's structure and ground state.", "The magnetic order is undecided, since the lowest states are too close to rank with confidence.", "Spin–orbit coupling takes the ground state's density of states at the Fermi level from 0.76 to 1.18 per eV per atom. So large a change may come from a sharp peak, and is then unreliable."]}, "run_times": {"this_property": ["r²SCAN single point with electric field gradients, 2 runs (56 atoms, spin-polarised): 5.2 min (54 k-points) and 41 min (72 k-points) on 16 vCPUs (AMD EPYC).", "r²SCAN single point (56 atoms, 72 k-points, spin-polarised): 48 min on 16 vCPUs (AMD EPYC).", "Together these used 25 vCPU-hours."]}}